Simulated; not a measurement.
{"formula": "AlSb", "space_group": "F-43m", "property": "a dopant's or impurity's charge states, levels and formation energy", "of": {"defect": "Be on Al's site"}, "series": ["Guests on Al's site in AlSb (F-43m)", "Be on Al's site in different crystals"], "results": {"r²SCAN+rVV10": {"method": {"name": "r²SCAN+rVV10 supercell at one k-point, searched from several starting structures in PBEsol, corrected for its size, and set against HSE06's band edges, with the energies of the states that are stable or nearly so from a larger supercell of 128 atoms at four k-points", "program": "VASP 6.6.1 for the supercells and the alignment of the band edges, and our DFT code for the host's permittivities, gap in HSE06 and competing phases, with our own scripts for the search, the relaxations and the size correction", "known_error": "As it's run here, 23 levels of single acceptors were 0.20 eV from measured ones on average, or 48% of their mean depth, and mostly too deep. It gave no value for 1 more, which may be the harder ones. The tests of the method as it's run here weren't blind: the calculation, and our rules for which values count, were refined after results on those cases had been seen, though nothing was fitted to them. With earlier builds and no larger supercell, a blind test missed our pass mark on 15 acceptors, whose depths were 0.20 eV from measured ones on average (75% of the mean depth), and mostly too large. Formation energies were checked only for 8 interstitial 3d metals in Si, and were 0.43 eV (16%) from measured ones on average, and mostly too low.", "formation_energies": "They are VASP's, all raised by 0.05 eV, which is our DFT code's difference from it on single points at a charge of −1, each with its own elements. That is because VASP's PAW files here are lighter."}, "values": {"host_band_gap_in_HSE06_eV": 1.76, "stable_charges": [0, -1], "transition_levels": [{"charges": "0/-1", "rests_on": "a hydrogen-like model with r²SCAN's band mass", "above_valence_band_eV": 0.06, "below_conduction_band_eV": 1.7, "kind": "shallow acceptor"}], "formation_energy_with_fermi_level_at_valence_band_top_eV": {"0": 0.91, "-1": 0.97}, "formation_energy_with_fermi_level_in_mid_gap_eV": 0.09, "growth_for_these_energies": {"favours_the_defect": "most", "chemical_potentials_from_elements_at_0_K_eV": {"Be": 0.0, "Al": -0.48}, "in_equilibrium_with": ["elemental Be", "elemental Sb"]}}, "bader_charges": {"method": "Bader's partition of r²SCAN+rVV10's density in our DFT code, on VASP's structures and spins, in units of e. They are usually much smaller than formal charges.", "by_the_cell's_charge": {"−1": {"guest": 1.48, "atom_that_it_replaces": 1.84, "nearest_neighbours": [{"element": "Sb", "count": 4, "mean_charge": -1.83, "in_the_perfect_crystal": -1.84}]}}}, "second_code": {"method": "Our DFT code repeated the stable states in r²SCAN+rVV10 as single points on VASP's structures and spins, with its own PAW files and its own energies of the elements. It then searched each for a lower electronic state, with the spin free and the atoms held. The structures, the band edges, any change in a larger supercell and any hydrogen-like estimate are taken from the first calculation, so those aren't checked.", "formation_energy_from_the_elements_in_mid_gap": {"VASP_eV": 0.52, "dft_eV": 0.57, "difference_as_percent": 10.1}, "search_by_charge": {"−1": "It found no state more than 0.05 eV lower."}}}, "HSE06": {"method": {"name": "HSE06 supercell at one k-point, with the atoms relaxed from where r²SCAN+rVV10 left them after a search in PBEsol, and corrected for its size, with r²SCAN+rVV10's changes of energy in a larger supercell of 128 atoms at four k-points", "program": "Our DFT code, after the semilocal runs in VASP 6.6.1, with our own scripts for the search, the relaxations and the size correction", "known_error": "As it's run here, 22 levels of single acceptors were 0.12 eV from measured ones on average, or 29% of their mean depth. It gave no value for 2 more, which may be the harder ones. The tests of the method as it's run here weren't blind: the calculation, and our rules for which values count, were refined after results on those cases had been seen, though nothing was fitted to them."}, "values": {"host_band_gap_eV": 1.76, "stable_charges": [0, -1], "transition_levels": [{"charges": "0/-1", "rests_on": "a hydrogen-like model with r²SCAN's band mass", "above_valence_band_eV": 0.06, "below_conduction_band_eV": 1.7, "kind": "shallow acceptor"}]}, "second_code": {"method": "For a random sample, VASP repeated this study in HSE06 with its own PAW files, from the same structures of r²SCAN's, which it relaxed. It shares the host's gap, the step from the supercell's k-point to the valence-band top, the permittivity and r²SCAN's changes in a larger supercell. It tried only the spins that r²SCAN had, and made no search for a lower state.", "formation_energy_from_the_elements_in_mid_gap": {"dft_eV": 0.52, "VASP_eV": 0.6, "difference_as_percent": 15.1}, "result": "Neither code has a settled deep level."}}, "DD-RSH-CAM": {"method": {"name": "DD-RSH-CAM supercell at one k-point, with the atoms relaxed from where r²SCAN+rVV10 left them after a search in PBEsol, and corrected for its size, with r²SCAN+rVV10's changes of energy in a larger supercell of 128 atoms at four k-points", "program": "Our DFT code, after the semilocal runs in VASP 6.6.1, with our own scripts for the search, the relaxations and the size correction", "known_error": "As it's run here, 20 levels of single acceptors were 0.53 eV from measured ones on average, or 122% of their mean depth, and mostly too deep. We count that as a miss. It gave no value for 4 more, which may be the harder ones. The tests of the method as it's run here weren't blind: the calculation, and our rules for which values count, were refined after results on those cases had been seen, though nothing was fitted to them."}, "values": {"host_band_gap_eV": 1.79, "stable_charges": [0, -1], "transition_levels": [{"charges": "0/-1", "rests_on": "a hydrogen-like model with r²SCAN's band mass", "above_valence_band_eV": 0.06, "below_conduction_band_eV": 1.74, "kind": "shallow acceptor"}]}, "second_code": {"method": "For a random sample, VASP repeated this study in DD-RSH-CAM with its own PAW files, from the same structures of r²SCAN's, which it relaxed. It shares the host's gap, the step from the supercell's k-point to the valence-band top, the permittivity and r²SCAN's changes in a larger supercell. It tried only the spins that r²SCAN had, and made no search for a lower state.", "result": "Neither code has a settled deep level."}}}, "agreement": "The functionals r²SCAN+rVV10, HSE06 and DD-RSH-CAM agree that this defect can turn negative (an acceptor level), and that it is stable at a charge of 0 and −1. A level counts here however deep it is, and needn't dope the crystal. The one level that can be compared is (0/−1): r²SCAN+rVV10, HSE06 and DD-RSH-CAM make it shallow by the same hydrogen-like model, and differ by under 1% of the gap. These results aren't independent: the hybrids start from r²SCAN+rVV10's structures and spins, or from each other's, and try no other charge, and r²SCAN+rVV10 takes HSE06's band edges.", "formation_energy_from_the_elements_in_mid_gap": {"about": "The guest comes from its element at 0 K, and any atom that it replaces returns to its own, so no compound limits their chemical potentials. The Fermi level is in the middle of HSE06's gap, and each method has its own lowest charge there. The elements have r²SCAN's structures and magnetic orders in each method, but for weak moments and moves worth under 0.05 eV, and any change that r²SCAN found in a larger supercell is added in each. Unless it's noted otherwise, the r²SCAN and rev-vdW-DF2 values are VASP's, shifted by our DFT code's difference from it on single points in r²SCAN. The HSE06 value comes from the same code and supercells as its levels, with no dispersion forces. The rev-vdW-DF2 value comes from single points in VASP on r²SCAN's structures and spins, at each charge within 0.5 eV of the lowest in r²SCAN. HSE06's and rev-vdW-DF2's formation energies haven't been checked against measurements.", "r²SCAN+rVV10": {"program": "VASP, shifted towards our DFT code", "charge": -1, "energy_eV": 0.57}, "HSE06": {"program": "our DFT code", "charge": -1, "energy_eV": 0.52, "by_charge_with_fermi_level_at_valence_band_top_eV": {"−1": 1.4}}, "rev-vdW-DF2": {"program": "VASP, shifted towards our DFT code", "charge": -1, "energy_eV": 0.41}, "agreement": {"on_the_sign": "they agree", "spread_eV": 0.16, "spread_as_percent_of_the_mean_size": 32}}, "explaining_quantities": {"about": "These are for the first supercell, and the charges that came out stable, except those whose energy is only an estimate. Each functional relaxes from the last one's structure, and stops once it's predicted to gain under 8 meV more (16 in r²SCAN, after its first step), so distances may be a few hundredths of an Å off its own minimum, or still the last one's. One k-point can split bonds that should be equal, by as much as 6% for a soft centre in a narrow gap, and so a splitting of that size doesn't show a real distortion. A guest's move off its site may be false too. Orbitals are Kohn–Sham ones at the supercell's one k-point, which misses the band edges, and count from that functional's own valence-band top with no correction for the cell's charge, so they aren't transition levels. The nearest atoms needn't all be bonded.", "host_band_edges_on_r²SCAN+rVV10's_structure_with_the_mean_potentials_aligned": {"r²SCAN+rVV10": {"valence_band_top_eV": 0.0, "conduction_band_bottom_eV": 1.42}, "HSE06": {"valence_band_top_eV": -0.26, "conduction_band_bottom_eV": 1.49}}, "host_static_permittivity_in_r²SCAN_principal_values": [11.5, 11.5, 11.5], "r²SCAN+rVV10": {"moments_and_shares": "within VASP's atomic spheres", "nearest_atoms_of_the_replaced_atom_Å": {"Sb": [2.67, 2.67, 2.67, 2.67]}, "by_charge": {"-1": {"no_atom_moved_in_this_functional": true, "nearest_atoms_Å": {"Sb": [2.48, 2.48, 2.48, 2.48]}, "guest_off_its_site_Å": 0.05, "largest_move_of_a_host_atom_Å": 0.22, "the_cell's_moment_μB": 0, "highest_filled_orbital": {"eV": -0.02, "percent_on_the_guest": 1}, "lowest_empty_orbital": {"eV": 1.78, "percent_on_the_guest": 1}}}}, "HSE06": {"moments_and_shares": "Hirshfeld's and Voronoi's, in our DFT code", "nearest_atoms_of_the_replaced_atom_Å": {"Sb": [2.67, 2.67, 2.67, 2.67]}, "by_charge": {"-1": {"no_atom_moved_in_this_functional": true, "nearest_atoms_Å": {"Sb": [2.48, 2.48, 2.48, 2.48]}, "guest_off_its_site_Å": 0.05, "largest_move_of_a_host_atom_Å": 0.22, "the_cell's_moment_μB": 0, "highest_filled_orbital": {"eV": -0.07, "percent_on_the_guest": 2}, "lowest_empty_orbital": {"eV": 2.12, "percent_on_the_guest": 1}}}}, "DD-RSH-CAM": {"moments_and_shares": "Hirshfeld's and Voronoi's, in our DFT code", "nearest_atoms_of_the_replaced_atom_Å": {"Sb": [2.67, 2.67, 2.67, 2.67]}, "by_charge": {"-1": {"no_atom_moved_in_this_functional": true, "nearest_atoms_Å": {"Sb": [2.48, 2.48, 2.48, 2.48]}, "guest_off_its_site_Å": 0.05, "largest_move_of_a_host_atom_Å": 0.22, "the_cell's_moment_μB": 0, "highest_filled_orbital": {"eV": -0.06, "percent_on_the_guest": 2}, "lowest_empty_orbital": {"eV": 2.15, "percent_on_the_guest": 1}}}}}, "structure": {"host": {"relaxed_in": "r²SCAN+rVV10", "relaxed_by": "our DFT code", "cell": {"a": 6.158}, "sites": [["Al", "4a", 0, 0, 0], ["Sb", "4c", 0.25, 0.25, 0.25]], "starting_structure": "a measured one from the Crystallography Open Database"}, "defect_in_r²SCAN+rVV10": {"supercell_vectors_Å": [[9.237, 0.0, -9.237], [0.0, 9.237, -9.237], [9.237, 9.237, 0.0]], "the_16_nearest_atoms_from_the_guest_by_charge_Å": {"-1": [["Sb", -1.45, -1.39, 1.46], ["Sb", 1.46, -1.39, -1.44], ["Sb", 1.41, 1.47, 1.41], ["Sb", -1.41, 1.48, -1.41], ["Al", 0.05, -3.0, -3.04], ["Al", -3.04, -3.0, 0.04], ["Al", -0.03, -3.0, 3.05], ["Al", 3.05, -3.0, -0.03], ["Al", -3.03, 0.09, -3.03], ["Al", 3.04, 0.09, 3.04], ["Al", 3.06, 0.02, -3.04], ["Al", -3.05, 0.03, 3.05], ["Al", -0.02, 3.09, -3.03], ["Al", -3.03, 3.08, -0.02], ["Al", 3.04, 3.08, 0.03], ["Al", 0.03, 3.08, 3.04]]}}}, "notes": {"on all the methods": ["Charges from +1 to −1 were calculated, in a supercell of 54 atoms whose images lie 13.1 Å apart. There, at one mean-value k-point, away from Γ, VASP relaxed twelve defect structures with PBEsol, and then, with r²SCAN+rVV10, the best at each charge that the defect held. A relaxation stops, often at its first step in the second functional, once it is predicted to gain under 4 meV more in the first or 8 meV in the second (16 after its first step), and that gain is counted. One that runs out of steps may have up to 50 meV left. The size correction (after Kumagai and Oba) uses a static permittivity of 11.5. Of the structures in PBEsol, 4 began from random distortions, at a charge of −1. Where PBEsol left other forms near the best there, the lowest few were relaxed in r²SCAN+rVV10 too. That stage found no clearly lower state that is counted.", "At a charge of −1, it has 4 Sb at 2.48 Å, where Al had 4 Sb at 2.67 Å.", "Only the nearest neighbours are listed, so longer bonds may be left out.", "Every value leaves out spin–orbit coupling, which in r²SCAN+rVV10 narrows the host's gap by 0.21 eV (14%).", "The host was relaxed with its symmetry kept. On a coarser k-mesh that both codes took, VASP's gap with the supercell's PAW files differs from our DFT code's in HSE06 by +0.052 eV (+3.0%), and in DD-RSH-CAM by +0.204 eV (+11.4%). The conduction-band bottom is set by our DFT code's gap, so depths below it from VASP's cells would change by as much against VASP's own.", "DD-RSH-CAM's share of exact exchange comes from the electronic permittivity in r²SCAN, and wasn't made self-consistent. Fitted to the screening in the random-phase approximation on r²SCAN's bands, its inverse range is 1.14 Å⁻¹.", "The search can still miss a lower structure. In 91 settled defects of a random sample, twelve further random starting structures at each charge that they held lowered the least energy at some Fermi level by over 0.1 eV in 11, in r²SCAN's first supercell. The median of those falls was 0.4 eV (17% of the gap), and the largest 1.9 eV. Counting unstable charges too, 27 of 424 states fell by over 0.1 eV. This record's values include no such further random structures.", "To scale any error here, 0.1 eV is 5.7% of this crystal's gap in HSE06. The tests and other runs of ours that the methods' notes cite mostly used earlier builds of the programs."], "on r²SCAN+rVV10": ["Aligned by the mean electrostatic potential, HSE06's valence-band top lies 0.26 eV below r²SCAN+rVV10's, and its conduction-band bottom 0.07 eV above r²SCAN+rVV10's, whose gap is 1.42 eV with the supercell's settings. Unless it is said below, a deep level stays put while those edges move, so its depth changes by that edge's shift.", "With r²SCAN+rVV10, VASP also relaxed the states that are stable or nearly so in a larger supercell, of 128 atoms whose images lie 17.4 Å apart, and corrected them likewise. That changed their energies by −0.02 eV at −1. In that cell they and the perfect crystal were last relaxed with four k-points in place of one, which by itself changed their energies by up to 0.01 eV. The results include those changes, while the structures are the first cell's. Any other charge takes the change of the nearest one that was repeated. Counting from the valence-band top, the first cell alone gave (0/−1) shallow, about 0.055 eV from the valence-band top by a hydrogen-like model.", "The level (0/−1) is shallow: no deeper state of its hole was found by a search that began in PBEsol, and a hydrogen-like model with a calculated band mass of 0.54 free-electron masses binds it by roughly 0.055 eV.", "With the Fermi level less than 0.79 eV below the conduction-band bottom its energy is below zero, so it would form until it had pushed the Fermi level back.", "The chemical potentials rest on energies at 0 K in r²SCAN+rVV10, by our DFT code, of the elements, the host and any competing phases, each relaxed within its symmetry and searched for lower magnetic states in small cells. Those phases were picked from lists of known and predicted crystals by earlier calculations and learned potentials' estimates, so one may have been missed. Unmeasured cells that seem to be only the host with a little of the guest weren't counted."], "on HSE06": ["Our DFT code then relaxed the perfect cell and two of the defect's structures in HSE06, on the same lattice but without dispersion forces. The perfect cell's atoms hardly moved. The valence-band top is the perfect cell's highest level, moved by HSE06's step from its k-point to the true top, and the gap of 1.8 eV is HSE06's by our DFT code.", "At each structure's end our DFT code searched for a lower electronic state, with the net spin free. The atoms were held in that search, so it can miss a state that is lower only once they have moved. For the states that count it found none more than 0.03 eV lower.", "With r²SCAN+rVV10, VASP also relaxed the states that are stable or nearly so in a larger supercell, of 128 atoms whose images lie 17.4 Å apart, and corrected them likewise. That changed their energies by −0.02 eV at −1. In that cell they and the perfect crystal were last relaxed with four k-points in place of one, which by itself changed their energies by up to 0.01 eV. HSE06 wasn't run in that cell, and its energies at those charges are given the same changes. Any other charge takes the change of the nearest one that was repeated.", "As the Fermi level rises through the gap, the defect's charge goes from 0 to −1. (0/−1) is shallow: no deeper state of its hole was found, and a hydrogen-like model with a calculated band mass of 0.54 free-electron masses binds it by roughly 0.055 eV. No positive state was found to be stable in the gap.", "Counting from the valence-band top, the study from r²SCAN+rVV10's energies, in the same gap, has (0/−1) shallow, about 0.055 eV from the valence-band top by a hydrogen-like model.", "In HSE06 some of the charge is in a band at a charge of 0, so that state is left out.", "The defect's own relaxation in HSE06 gained 0.00 eV at −1.", "These further numbers aren't settled. A state at a charge of 0 isn't counted, since some of the charge is in a band. If it is counted, then by HSE06's own states, at 0 and −1, (0/−1) lies 0.14 eV above the valence-band top. The energy of so spread a hole depends on the cell. At its one k-point, the perfect crystal's highest filled level lies 0.14 eV below the valence-band top, and the hole gains up to 0.08 eV by exchange with itself.", "A shallow level's depth isn't the hybrid's own, since the model takes the mass and permittivity that the study in r²SCAN used."], "on DD-RSH-CAM": ["Our DFT code then relaxed the perfect cell and two of the defect's structures in DD-RSH-CAM, on the same lattice but without dispersion forces. The perfect cell's atoms hardly moved. The valence-band top is the perfect cell's highest level, moved by DD-RSH-CAM's step from its k-point to the true top, and the gap of 1.8 eV is DD-RSH-CAM's by our DFT code. DD-RSH-CAM's share of exact exchange falls from 100% at short range to 10% at long range, which is the inverse of the crystal's electronic permittivity, and is half way between at 0.4 Å.", "At each structure's end our DFT code searched for a lower electronic state, with the net spin free. The atoms were held in that search, so it can miss a state that is lower only once they have moved. For the states that count it found none more than 0.03 eV lower.", "With r²SCAN+rVV10, VASP also relaxed the states that are stable or nearly so in a larger supercell, of 128 atoms whose images lie 17.4 Å apart, and corrected them likewise. That changed their energies by −0.02 eV at −1. In that cell they and the perfect crystal were last relaxed with four k-points in place of one, which by itself changed their energies by up to 0.01 eV. DD-RSH-CAM wasn't run in that cell, and its energies at those charges are given the same changes. Any other charge takes the change of the nearest one that was repeated.", "As the Fermi level rises through the gap, the defect's charge goes from 0 to −1. (0/−1) is shallow: no deeper state of its hole was found, and a hydrogen-like model with a calculated band mass of 0.54 free-electron masses binds it by roughly 0.055 eV. No positive state was found to be stable in the gap.", "Counting from the valence-band top, the study from r²SCAN+rVV10's energies, in HSE06's gap of 1.8 eV, has (0/−1) shallow, about 0.055 eV from the valence-band top by a hydrogen-like model.", "In DD-RSH-CAM some of the charge is in a band at a charge of 0, so that state is left out.", "The defect's own relaxation in DD-RSH-CAM gained 0.00 eV at −1.", "These further numbers aren't settled. A state at a charge of 0 isn't counted, since some of the charge is in a band. If it is counted, then by DD-RSH-CAM's own states, at 0 and −1, (0/−1) lies 0.22 eV above the valence-band top. The energy of so spread a hole depends on the cell. At its one k-point, the perfect crystal's highest filled level lies 0.14 eV below the valence-band top, and the hole gains up to 0.16 eV by exchange with itself.", "A shallow level's depth isn't the hybrid's own, since the model takes the mass and permittivity that the study in r²SCAN used."]}, "run_times": ["HSE06 single point, with a search for lower states, in our DFT code (54 atoms): 125 s on 8 vCPUs (AMD EPYC).", "HSE06 relaxation, with a search for lower states, in our DFT code (54 atoms): 87 s on 8 vCPUs (AMD EPYC).", "HSE06 band edges of the host in our DFT code (2 atoms): 5 s on 16 vCPUs (AMD EPYC).", "HSE06 relaxation, with a search for lower states, in our DFT code, 2 runs (54 atoms): 13 to 14 s each on one H200.", "DD-RSH-CAM single point, with a search for lower states, in our DFT code (54 atoms): 146 s on 8 vCPUs (AMD EPYC).", "DD-RSH-CAM relaxation, with a search for lower states, in our DFT code (54 atoms): 109 s on 8 vCPUs (AMD EPYC).", "DD-RSH-CAM band edges of the host in our DFT code (2 atoms): 6 s on 16 vCPUs (AMD EPYC).", "DD-RSH-CAM relaxation, with a search for lower states, in our DFT code, 2 runs (54 atoms): 17 to 20 s each on one H200.", "HSE06 single point of a reference in our DFT code, 2 runs (1 to 2 atoms): 11 to 12 s each on 8 vCPUs (AMD EPYC).", "r²SCAN+rVV10 single point, with a search for lower states, in our DFT code, 2 runs (54 atoms): 54 to 56 s each on 8 vCPUs (Intel Xeon).", "r²SCAN+rVV10 single point of a reference in our DFT code, 2 runs (1 to 2 atoms): 4 to 5 s each on 8 vCPUs (Intel Xeon)."]}